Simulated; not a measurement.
{"formula": "Pm5Sm3N8", "space_group": "R-3m", "property": "relaxed structure and formation energy", "method": {"name": "r²SCAN", "program": "our DFT code", "known_error": "On compounds of trivalent lanthanides with 4f in the core in our tests, it missed measured volumes by 1.5% and five formation enthalpies by 0.1 eV per atom on average. Its competing phases and elements may have used any of our builds. Put on one zero, their energies agreed within 0.13 meV per atom in nine of ten, but about one magnetic run in fifty ended in another state."}, "notes": ["A learned potential took the relaxation's first steps, and DFT finished it. No distortion of lower symmetry was looked for, except any that an order of spins or orbitals brings, so the crystal may be unstable against one.", "The hull is built from a list of measured and predicted phases of these elements, in the same method. Most of those were relaxed by a learned potential and then loosely by DFT, which in a few left the potential's cell as it was.", "The density takes Pm's mass number as 145.", "A label such as Pm1 counts that element's sites, in the structure's order.", "The formation energy is relative to double hcp Pm, rhombohedral Sm and N₂ molecules.", "Our list of phases has no other structure of this formula, so none was compared.", "Pm and Sm are calculated as trivalent, with their 4f electrons held in the core, so those moments and levels are left out. Their PAW files are pslibrary's, regenerated with an added f projector that was set by agreement with VASP.", "Holding 4f in the core leaves false steps in formation energy from one lanthanide to the next. The energy above the hull mostly cancels these steps. A frozen 4f shell overstates the lanthanides' contraction. In our r²SCAN tests against measured cells, insulators' volumes were typically 2% too large with Pr or Nd and 1 to 2% too small with Dy to Tm, against 0.5% too large with Y, La or Lu. Sm's empty 4f level may really lie below the conduction band, and narrow the gap.", "Promethium has no stable isotope, so this crystal is radioactive."], "caution": "Some of these results are doubtful; see the notes after them.", "values": {"formation_energy_eV_per_atom": -1.698, "energy_above_hull_meV_per_atom": 1, "band_gap_eV": 0.16, "gap_is_direct": true, "least_direct_gap_eV": 0.16, "density_g_per_cm3": 8.13, "volume_Å3_per_atom": 16.43, "magnetic_order_without_4f_moments": "none", "dimensions_of_bonding": 3, "is_polar": false, "nearest_neighbours_Å": {"Pm–N": 2.54, "Sm–N": 2.54}, "neighbours": {"Pm1": "6 N at 2.54 Å, 6 Pm at 3.60 Å and 6 Sm at 3.60 Å [PmN₆ octahedron]", "Pm2": "6 N at 2.54 Å, 6 Sm at 3.60 Å and 6 Pm at 3.60 Å [PmN₆ octahedron]", "Pm3": "6 N at 2.55 Å, 4 Sm at 3.60 Å and 8 Pm at 3.60 Å [PmN₆ octahedron]", "Sm": "6 N at 2.54 Å, 8 Pm at 3.60 Å and 4 Sm at 3.60 Å [SmN₆ octahedron]", "N1": "3 Sm at 2.54 Å and 3 Pm at 2.55 Å", "N2": "2 Sm at 2.54 Å and 4 Pm (2 at 2.54 and 2 at 2.55 Å)"}, "lowest_mixture_of_other_formulas": [{"formula": "PmN", "space_group": "Fm-3m", "share_of_atoms": 0.625, "formation_energy_eV_per_atom": -1.671, "structure_is_from": "the Materials Project"}, {"formula": "SmN", "space_group": "Fm-3m", "share_of_atoms": 0.375, "formation_energy_eV_per_atom": -1.745, "structure_is_from": "the Materials Project"}], "energy_above_that_mixture_meV_per_atom": 1}, "structure": {"cell": {"a": 7.191, "c": 17.614}, "sites": [["Pm", "3a", 0, 0, 0], ["Pm", "3b", 0, 0, 0.5], ["Pm", "9d", 0.5, 0, 0.5], ["Sm", "9e", 0.5, 0, 0], ["N", "6c", 0, 0, 0.2507], ["N", "18h", 0.1662, 0.8338, 0.5838]], "relaxed_in": "r²SCAN", "before_relaxation": {"source": "a calculated one from the Alexandria database", "space_group": "R-3m", "cell": {"a": 7.21, "c": 17.659}, "sites": [["Pm", "3a", 0, 0, 0], ["Pm", "3b", 0, 0, 0.5], ["Pm", "9d", 0.5, 0, 0.5], ["Sm", "9e", 0.5, 0, 0], ["N", "6c", 0, 0, 0.2505], ["N", "18h", 0.1663, 0.8337, 0.5837]]}}, "notes_on_the_results": {"notes": ["With a gap as narrow as this crystal's, r²SCAN can put the wrong valley lowest, as it does in Ge.", "Through their 6 N, Pm1 and Pm2 each share edges with 6 Pm and 6 Sm, and corners with 6 Pm (Pm–N–Pm 180°). Through its 6 N, Pm3 shares edges with 8 Pm and 4 Sm, and corners with 6 Sm. Through its 6 N, Sm shares edges with 8 Pm and 4 Sm, and corners with 6 Pm.", "No moments survive from a start with parallel spins.", "The band gap is direct, at Γ.", "In r²SCAN, a gap as narrow as this crystal's is often half the real one, or less."]}, "run_times": {"relaxation_and_ground_state": ["The learned potential PET-OMat, first guess at the structure, which DFT may not use (16 atoms): 14 s on 4 vCPUs (AMD EPYC).", "Our DFT code, r²SCAN single point, 5 runs (16 atoms): from 15 s (4×4×4 k-mesh, light settings) to 31 s (6×6×6 k-mesh) on 4 vCPUs (Intel Xeon), summing to 1.9 min.", "Our DFT code, r²SCAN relaxation (16 atoms, 4×4×4 k-mesh, 6 steps): 22 s on 4 vCPUs (Intel Xeon).", "Our DFT code, r²SCAN single point with band energies (16 atoms, 108 k-points, bands at 60 k-points): 12 s on 16 vCPUs (Intel Xeon).", "Our DFT code, r²SCAN single point with band energies, 2 runs (16 atoms, 108 k-points, bands at 3 k-points): 13 to 21 s each on 4 vCPUs (Intel Xeon).", "Together these used 16 vCPU-minutes."]}}